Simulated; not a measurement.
{"formula": "HfZr2N4", "space_group": "Cmcm", "property": "Seebeck coefficient against doping and temperature", "of": {"carriers": "electrons"}, "method": {"name": "Boltzmann equation at a constant relaxation time, on r²SCAN's bands with spin–orbit coupling", "program": "The DFT code and BoltzTraP2 26.3.1", "known_error": "In our tests on 18 doped crystals with gaps under 1 eV in r²SCAN, it missed 76 measured coefficients by 24 μV/K in the median, and nine in ten by under 100. Our checks add no k-points between the lines that a note describes, so a value can occasionally be off by several times what they show, above all where many bands cross near an edge, as in a supercell."}, "notes": ["The undoped values hang on the gap, and the coefficient above all on the assumption that electrons and holes have the same relaxation time.", "Each mass is that of one parabolic band with as many electrons and the same conductivity or Seebeck coefficient. Those are of the electrons alone, and count the undoped crystal's own among them.", "The values without an axis are for grains of all orientations side by side.", "While one sign of carrier conducts, the coefficient depends on how the relaxation time changes with energy, and not on its length. The second set of values has scattering in proportion to the density of states, which in doped crystals missed measurements by more, nearly always falling short, and sometimes had the wrong sign.", "The highest power factor is sought among the dopings of 10¹⁷ to 10²¹ per cm³ that give the coefficient the carriers' own sign, and leave the Fermi level within 0.5 eV of the gap.", "Doping only moves the Fermi level in the static crystal's bands, which is crude at 10²¹ per cm³. Phonon drag and polarons are left out, and whether the crystal can be so doped or so heated isn't calculated."], "caution": "Some of these results are doubtful; see the notes after them.", "values": {"net_doping_per_cm3": [1e+18, 1e+19, 1e+20, 1e+21], "seebeck_coefficient_microvolt_per_K": {"300 K": [-424, -244, -93, -25], "600 K": [-111, -243, -160, -49], "900 K": [-58, -101, -187, -73]}, "seebeck_coefficient_with_scattering_by_density_of_states_microvolt_per_K": {"300 K": [-371, -186, -48, -14], "600 K": [-210, -232, -109, -28], "900 K": [-152, -166, -146, -42]}, "seebeck_coefficient_by_axis_microvolt_per_K": {"a": {"300 K": [-441, -253, -102, -26], "600 K": [-316, -316, -172, -53], "900 K": [-242, -253, -213, -79]}, "b": {"300 K": [-418, -231, -76, -26], "600 K": [-220, -267, -145, -50], "900 K": [-146, -172, -184, -70]}, "c": {"300 K": [-405, -245, -93, -20], "600 K": [125, -114, -153, -39], "900 K": [142, 94, -140, -58]}}, "conductivity_over_relaxation_time_1e18_per_ohm_m_s": {"300 K": [0.067, 0.64, 5.4, 37], "600 K": [0.46, 0.72, 4.9, 36], "900 K": [1.8, 1.9, 4.8, 36]}, "conductivity_over_relaxation_time_by_axis_1e18_per_ohm_m_s": {"a": {"300 K": [0.085, 0.82, 7.6, 62], "600 K": [0.49, 0.94, 7.2, 62], "900 K": [2.0, 2.3, 7.3, 62]}, "b": {"300 K": [0.064, 0.61, 4.4, 26], "600 K": [0.32, 0.58, 3.8, 25], "900 K": [1.2, 1.3, 3.5, 25]}, "c": {"300 K": [0.051, 0.48, 4.1, 23], "600 K": [0.57, 0.65, 3.7, 22], "900 K": [2.3, 2.3, 3.7, 22]}}, "undoped_seebeck_coefficient_microvolt_per_K": {"300 K": -173, "600 K": -83, "900 K": -53}, "undoped_seebeck_coefficient_with_scattering_by_density_of_states_microvolt_per_K": {"300 K": -345, "600 K": -199, "900 K": -150}, "undoped_seebeck_coefficient_by_axis_microvolt_per_K": {"a": {"300 K": -476, "600 K": -309, "900 K": -241}, "b": {"300 K": -374, "600 K": -203, "900 K": -143}, "c": {"300 K": 181, "600 K": 156, "900 K": 147}}, "undoped_conductivity_over_relaxation_time_1e18_per_ohm_m_s": {"300 K": 0.013, "600 K": 0.45, "900 K": 1.8}, "undoped_conductivity_over_relaxation_time_by_axis_1e18_per_ohm_m_s": {"a": {"300 K": 0.012, "600 K": 0.45, "900 K": 2.0}, "b": {"300 K": 0.0099, "600 K": 0.3, "900 K": 1.2}, "c": {"300 K": 0.016, "600 K": 0.58, "900 K": 2.4}}, "undoped_carriers_of_each_sign_per_cm3": {"300 K": 1.3e+17, "600 K": 5.3e+18, "900 K": 2.4e+19}, "fermi_level_above_the_conduction_band_bottom_eV": {"300 K": [-0.07, 0.0, 0.1, 0.42], "600 K": [-0.1, -0.06, 0.08, 0.41], "900 K": [-0.09, -0.08, 0.04, 0.4]}, "conductivity_mass_in_electron_masses": {"300 K": [0.43, 0.44, 0.53, 0.77], "600 K": [0.52, 0.52, 0.58, 0.77], "900 K": [0.59, 0.6, 0.62, 0.78]}, "seebeck_mass_in_electron_masses": {"300 K": [0.64, 0.65, 0.71, 0.83], "600 K": [0.7, 0.7, 0.73, 0.83], "900 K": [0.74, 0.74, 0.75, 0.83]}, "highest_power_factor_over_relaxation_time_1e10_W_per_m_K2_s": {"300 K": 5.0, "600 K": 13, "900 K": 22}, "doping_at_that_power_factor_per_cm3": {"300 K": 4e+19, "600 K": 1e+20, "900 K": 3e+20}, "seebeck_coefficient_at_that_power_factor_microvolt_per_K": {"300 K": -137, "600 K": -140, "900 K": -129}, "gap_of_these_bands_eV": 0.26}, "structure": {"cell": {"a": 3.112, "b": 10.432, "c": 10.482}, "sites": [["Hf", "4c", 0, 0.1163, 0.25], ["Zr", "8f", 0, 0.3686, 0.0742], ["N", "4a", 0, 0, 0], ["N", "4c", 0, 0.4769, 0.25], ["N", "8f", 0, 0.271, 0.6224]], "relaxed_in": "r²SCAN", "starting_structure": "a calculated one from the Alexandria database"}, "ground_state": {"method": "r²SCAN", "program": "dft", "energy_above_hull_meV_per_atom": 59, "magnetic_order": "none"}, "notes_on_the_results": {"notes": ["The undoped crystal's own electrons and holes change the coefficient by 10 μV/K or more up to 10¹⁸ per cm³ at 300 K, up to 10¹⁹ at 600 K and up to 10²⁰ at 900 K, and the second set's often at heavier doping and lower temperature too. Those values hang on the gap, and on giving electrons and holes the same relaxation time. r²SCAN usually makes a gap too narrow. HSE06 gives these bands a gap of 0.71 eV.", "The bands have a gap of 0.26 eV, against a gap of 0.26 eV without spin–orbit coupling.", "Within 0.3 eV of their bottom, the conduction bands have minima at a point near k = (0, 0.68, 0) (2 valleys). Here k is in the reciprocal axes of the conventional cell. Valleys with a barrier of under 15 meV between them count as one. Where two bands cross, the interpolation can make the crossing look like a valley.", "The sums count the calculated bands' states within 1.2 eV of the band edges, with BoltzTraP2's limit on the Fermi function's argument (fd._FD_XMAX) set to 60. For the second set, our script finds the mean squared velocity at each energy in bins of 0.005 meV, on up to eight randomly shifted k-meshes.", "BoltzTraP2 interpolated the bands from 793 k-points that symmetry leaves distinct, and misses further points near the edges by about 1 meV. The crystal's lattice planes lie up to 10.5 Å apart, so each k-point near a band edge was put on a line of 12 across the zone, at right angles to those planes. As a check, the sums were repeated with lines of half as many, and with a Fourier series that is smoother from one line to the next, and on a coarser mesh of the interpolated bands, each time with other random shifts. That changes the given tables of Seebeck coefficients and conductivities by 3% or less, with a coefficient's size taken as at least 86 μV/K and at most 500.", "The remaining notes are on the crystal's structure and ground state.", "In r²SCAN, a gap as narrow as this crystal's is often half the real one, or less."]}, "run_times": {"this_property": ["r²SCAN+SOC single point with band energies, 3 runs (14 atoms, 108 k-points): from 25 s (bands at 54 k-points) to 41 s (bands at 139 k-points) on 16 vCPUs (AMD EPYC), summing to 1.8 min.", "r²SCAN+SOC single point with band energies, 2 runs (14 atoms, 108 k-points): 54 s (bands at 239 k-points) and 62 s (bands at 238 k-points) on 16 vCPUs (Intel Xeon).", "BoltzTraP2, band interpolation and Boltzmann transport, 4 runs (14 atoms, 8 bands): from 14 s to 27 s (both of those: 793 irreducible k-points) on 4 vCPUs, summing to 72 s.", "BoltzTraP2, band interpolation and search for valleys (14 atoms, 8 bands, 322 irreducible k-points): 4 s on 4 vCPUs (AMD EPYC).", "Together these used 64 vCPU-minutes."]}}